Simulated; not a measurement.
{"formula": "Ce2YN3", "space_group": "Immm", "property": "optical response and colour of a metal", "method": {"name": "r²SCAN", "program": "dft", "known_error": "In our tests on 21 metals, its reflectance near 633 nm missed the measured one by 4 percentage points in the median, but by 19 to 28 in copper, TiN and AuAl₂, and in an earlier test by 38 in VN."}, "notes": ["The spectrum is that of independent particles, without local fields or spin–orbit coupling. The free electrons' damping isn't calculated, but taken as 0.1 eV. The transitions between bands are smeared by 0.1 eV, and their lifetimes, which would smooth peaks and dips, are left out.", "A reflectance is a flat surface's at normal incidence, and the colour is that of its mirror reflection in daylight. They and ε are means over polarisations. The film is free-standing and has that mean ε, and the sunlight is AM1.5G. The sphere is far smaller than the wavelength, and a value for a range is a mean over photon energy. The dip is the lowest clear local minimum from 390 to 750 nm, and its place is only rough.", "These are the figures of the magnetic order that is given, and can change much with that order. The plasma energy and colour can be far off if the moments are false. Correlation, which makes the electrons of a narrow f band heavier, is left out, so the real plasma energies are probably lower. r²SCAN misplaces the f levels of Ce, so the transitions from or to them are unreliable.", "The lowest plasmon is taken as the first energy at which ε₁ rises through zero with an ε₂ under 2, or under 5 if that zero is sharp. The strongest peak of energy loss can lie far higher. Over 8 eV ε₁ often grazes zero, so the plasmon can be many eV wide, and another zero could have counted. Its energy hasn't been tested against measurement.", "The remaining notes are on the crystal's structure and ground state.", "r²SCAN leaves the 4f electron of trivalent Ce at the Fermi level, which can make an insulator a metal. A partly filled 4f shell has several states in r²SCAN, and a calculation can end in one that is up to 0.1 eV per atom above the lowest.", "r²SCAN can give a metal moments that are too large, or that the real one lacks, and can choose the wrong order."], "caution": "The crystal's structure or ground state is in some doubt; see the notes after the results.", "structure": {"cell": {"a": 3.548, "b": 5.015, "c": 10.665}, "sites": [["Ce", "4i", 0, 0, 0.3337], ["Y", "2a", 0, 0, 0], ["N", "2d", 0.5, 0, 0.5], ["N", "4j", 0.5, 0, 0.1634]], "relaxed_in": "r²SCAN", "starting_structure": "a calculated one from the Alexandria database"}, "values": {"unscreened_plasma_energy_of_free_electrons_eV": 2.99, "polarisation_of_plasmon_and_onset": "none, as they are those of the mean ε", "lowest_plasmon_eV": 12.76, "interband_onset_eV": null, "reflectance_percent": {"450 nm": 22, "550 nm": 34, "633 nm": 28, "650 nm": 26}, "permittivity_at_633_nm": {"ε1": 8.6, "ε2": 4.9}, "dip_in_reflectance": {"wavelength_nm": 460, "reflectance_percent": 21}, "interband_ε2": {"0.5 eV": 17, "0.75 eV": 10, "1 eV": 7.3, "1.25 eV": 5.0, "1.5 eV": 3.3, "2 eV": 5.8, "3 eV": 4.4, "5 eV": 4.7}, "colour_CIELAB": {"L*": 63, "a*": -5, "b*": 15, "C*": 16}, "sunlight_absorbed_by_an_opaque_piece_percent": 66, "daylight_through_a_10_nm_film_percent": 48, "width_of_hyperbolic_range_eV": 0.0, "absorption_of_a_small_sphere_in_water_um2_per_um3": {"400 to 700 nm": 13, "700 to 1350 nm": 14}, "mean_interband_ε2_from_800_to_2500_nm": 7.7}, "ground_state": {"method": "r²SCAN", "program": "dft", "energy_above_hull_meV_per_atom": 19, "magnetic_order": "ferromagnetic", "kind_of_order_is_decided_in_this_method": false}, "notes_on_the_results": {"notes": ["The mean ε₁ first rises through zero at 1.27 eV, but with an ε₂ of 5.5 that is too damped to count as a plasmon. The lowest zero that is sharp, or has little loss, is the plasmon at 12.76 eV.", "Up to 8 eV, the mean ε₂ of the transitions between bands has local peaks of 9.4 at 2.2 eV and 7.6 at 4.1 eV. It is already over 1 at 0.3 eV, the lowest energy that is looked at, so no onset is given. A clear window, in which it stays under 1 just above the plasmon, is looked for only where the plasmon lies under 5 eV.", "At 633 nm, depending on the polarisation, it reflects 29% along a, 30% along b and 27% along c, a contrast of 3 points.", "Between 0.5 and 5 eV, a small sphere of it in water absorbs with its most prominent peak at 1.16 eV, where its cross-section for each volume is 19 μm² per μm³ and ε is −3.0 + 6.0i for the polarisation that absorbs most. By 5 eV that cross-section has risen further, to 56. The sphere's plasmon needs ε₁ near −3.5 and a small ε₂.", "From 1.23 eV to 1.31 eV, ε₁ is negative for one polarisation and positive for another. But to count as hyperbolic it has to be larger in size than ε₂ in both, and no such range is 0.05 eV wide. Within that stretch it comes nearest at 1.27 eV, where ε is 0.17 + 6.1i along a, 0.63 + 5.1i along b and −0.66 + 5.1i along c.", "The remaining notes are on the crystal's structure and ground state.", "The magnetic order is undecided, since the lowest states are too close to rank with confidence."]}, "run_times": {"this_property": ["r²SCAN single point with independent-particle optics (6 atoms, 1,024 k-points, 59 empty bands, k·p interpolation between the k-points, spin-polarised): 8.7 min on 16 vCPUs (Intel Xeon)."]}}